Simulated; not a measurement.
{"formula": "YAgS2", "space_group": "P3m1", "property": "effective masses", "method": {"name": "r²SCAN without spin–orbit coupling or phonons, as the bare bands' conductivity masses, averaged over each edge's carriers at 300 K", "program": "The DFT code and BoltzTraP2 26.3.1", "known_error": "In our tests against HSE06 with spin–orbit coupling, r²SCAN's mean masses were 8% off for the electrons of 12 semiconductors and 13% off for the holes of nine, which were mostly too light."}, "notes": ["A carrier's mass is the harmonic mean over directions.", "The distance to the next band is the least at one k-point, among the states within 0.1 eV of the edge.", "Coordinates of k are in the reciprocal axes of the conventional cell.", "The remaining notes are on the crystal's structure and ground state.", "r²SCAN puts Cu's and Ag's filled d levels too high, so such a compound's gap is typically 0.6 to 1.1 eV too narrow, and can close."], "caution": "The crystal's structure or ground state is in some doubt; see the notes after the results.", "structure": {"cell": {"a": 4.033, "c": 6.634}, "sites": [["Ag", "1a", 0, 0, 0], ["Y", "1b", "1/3", "2/3", 0.4217], ["S", "1a", 0, 0, 0.6283], ["S", "1c", "2/3", "1/3", 0.1869]], "relaxed_in": "r²SCAN", "starting_structure": "a calculated one from the Open Quantum Materials Database"}, "values": {"electron_mass_mₑ": 0.98, "electron_masses_by_direction_mₑ": {"in the ab plane": 0.79, "along c": 1.9}, "electron_density_of_states_mass_mₑ": 2.7, "effective_density_of_conduction_states_at_300_K_per_cm3": 1.1e+20, "conduction_bottom_at": "L", "distance_to_the_next_conduction_band_eV": 1.55, "hole_mass_mₑ": 1.1, "hole_masses_by_direction_mₑ": {"in the ab plane": 1.9, "along c": 0.63}, "hole_density_of_states_mass_mₑ": 4.4, "effective_density_of_valence_states_at_300_K_per_cm3": 2.3e+20, "valence_top_at": "near k = (0.1, 0.07, 0)", "distance_to_the_next_valence_band_eV": 0.0}, "ground_state": {"method": "r²SCAN", "program": "dft", "energy_above_hull_meV_per_atom": 8, "magnetic_order": "none"}, "notes_on_the_results": {"notes": ["The remaining notes are on the crystal's structure and ground state.", "The crystal lies 8 meV per atom above another structure of this formula, one built by analogy with a form of YCuS₂, in space group Pnma."]}, "run_times": {"this_property": ["r²SCAN single point with band energies, 6 runs (4 atoms, 144 k-points): from 7 s (bands at 1 k-point) to 16 s (bands at 320 k-points) on 4 vCPUs (AMD EPYC), summing to 73 s.", "BoltzTraP2, band interpolation and Boltzmann transport (4 atoms, 4 bands, 563 irreducible k-points): 14 s on 4 vCPUs (AMD EPYC).", "Together these used 5.8 vCPU-minutes."]}}